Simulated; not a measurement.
{"formula": "Tl2CuCdF6", "space_group": "I4/mmm", "property": "magnetic ground state among collinear orders", "method": {"name": "r²SCAN", "program": "dft", "known_error": "On insulators without a U in our tests, it told rightly whether a magnet has a net moment or is an antiferromagnet in 124 of 135, missed measured ordered moments by 0.4 μB on average, and gave an order to 9 of 22 that really have none. Its competing phases and elements may have used any of our builds. Put on one zero, their energies agreed within 0.13 meV per atom in nine of ten, but about one magnetic run in fifty ended in another state."}, "notes": ["The moments are spins alone, and a site's is that within a sphere whose radius is about 0.4 of its atom's shortest bond.", "A label such as F2 counts that element's sites, in the structure's order.", "The values with spin–orbit coupling rest on a further run, with no atom moved and the spins started along c. All the others leave it out."], "caution": "Some of these results are doubtful; see the notes after them.", "values": {"magnetic_order": "antiferromagnetic", "kind_of_order_is_decided_in_this_method": true, "net_moment_μB_per_formula_unit": 0.0, "site_moments_μB": {"Cu": [0.77, -0.77], "F2": [0.05, -0.05]}, "with_spin_orbit": {"sizes_of_spin_moments_μB": {"Cu": 0.77}}, "without_it_on_the_same_k_points": {"sizes_of_spin_moments_μB": {"Cu": 0.77}}, "list_of_orders": [{"order": "the ground state's order (spins opposed in all of the Cu–Cu pairs at 5.89 Å and half at 6.12 Å)", "energy_meV_per_magnetic_atom": -3.5}, {"order": "spins opposed in half of the Cu–Cu pairs at 5.89 Å and half at 6.12 Å", "energy_meV_per_magnetic_atom": -1.0}, {"order": "parallel spins", "energy_meV_per_magnetic_atom": 0}, {"order": "spins opposed in none of the Cu–Cu pairs at 5.89 Å and all at 6.12 Å", "energy_meV_per_magnetic_atom": 3.1}]}, "structure": {"cell": {"a": 5.885, "c": 8.966}, "sites": [["Tl", "4d", 0, 0.5, 0.25], ["Cu", "2a", 0, 0, 0], ["Cd", "2b", 0, 0, 0.5], ["F", "4e", 0, 0, 0.2577], ["F", "8h", 0.2303, 0.2303, 0]], "relaxed_in": "r²SCAN", "starting_structure": "a calculated one from the Alexandria database"}, "ground_state": {"method": "r²SCAN", "program": "dft", "energy_above_hull_meV_per_atom": 9}, "notes_on_the_results": {"notes": ["By their coarse meshes of k-points, the list's energies can be several meV off.", "Spins are opposed in all of the Cu–Cu pairs at 5.89 Å and in half at 6.12 Å. The spins form alternating (110) layers, 4.2 Å apart.", "This is the lowest state found from five collinear starts. The list's distances and energies, per Cu, are from rougher runs with fewer k-points, on the structure relaxed from parallel spins. With the two compared states relaxed and with the full k-points, this state lies 3.5 meV per Cu below parallel spins. The list leaves out the state without moments, which lies at +578.", "Without a U, the gap in r²SCAN of a compound with moments on an open d shell can be several times too narrow."]}}